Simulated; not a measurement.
{"step": "CHCCCHO* → CHCCCO* + H*", "face": "Ir(100)", "about": "Part of a network of reactions for the thermal atomic layer deposition of Ir on itself. The slab was cut from the crystal at rev-vdW-DF2's lattice (a = 3.859 Å), and is 7.7 Å thick, with its lowest 60% of atoms held. In rev-vdW-DF2 its surface energy is 22% above that of the lowest face that was tried, (111). In rev-vdW-DF2's tests of this slab with Cl, CO and an adatom, a finer k-mesh than the energies' moved an energy of adsorption by up to 0.009 eV (0.5%), a wider cell (where the site was the same) by 0.02 eV (0.9%), and more held layers by 0.06 eV (3.3%), where the percentages are of those energies' mean size. This face is as it was cut. A real clean Ir(100) takes on a denser, nearly hexagonal top layer, which many adsorbates undo, and which wasn't calculated.", "method": "Plane-wave PAW DFT in our DFT code. rev-vdW-DF2 made the structures and vibrations, from starts that learned potentials proposed, and r²SCAN+rVV10, optB88-vdW and RPBE are single points on those structures. optB88-vdW is close kin to rev-vdW-DF2, so their agreement shows little, and RPBE has no dispersion, so it binds large fragments too weakly. A star marks what is adsorbed. Each fragment is alone in its cell on a clean face, where a film that grows is crowded and rough. Energies are electronic, with no zero-point energy unless they say so. The slab is Ir80, with its lowest 48 atoms held, in a cell of 1.19 nm² by 25 Å, with a dipole correction. Its k-mesh is 2×2 shifted for structures and 3×3 shifted for energies, which are extrapolated from a Gaussian smearing of 0.2 eV. Each energy had a search for lower electronic states. rev-vdW-DF2's also tested for a magnet, and the other methods have spin only where it found one. Wavenumbers are with the slab held still, so by the reduced mass the stretch of a bond to one of its atoms is too low, by up to about half where that atom is much the lighter. Reactants and products are each at their lowest found, and apart, from runs that aren't among those timed here. Atoms count as bonded within 1.22 times the sum of their covalent radii plus 0.1 Å, and hollows of different stacking aren't told apart.", "search": "The learned potential PET-MAD began 18 scans and 40 guesses with the bonds half made, and refined the lowest, which it also tried at 24 other places. Another learned potential climbed from 32 copies of the lowest tops. DFT tried 4 of the lowest paths, and a lower one may exist. Moves between sites and conformers are taken to be faster than the step. One calculator jumped between all these structures, which is the likely cause of any warning on its trajectory's energy.", "known_errors": ["Against 15 barriers of small molecules on Ru, Rh, Ir and NiAl, derived from measurements (three are those of functionals that match molecular beams, one of them RPBE), the mean absolute error was 0.41 eV (46% of the mean size) in rev-vdW-DF2, 0.50 (55%) in r²SCAN+rVV10, 0.35 (39%) in optB88-vdW and 0.16 (18%) in RPBE. On average rev-vdW-DF2 put the 7 from the gas 0.56 eV (77%) too low, the 5 splittings on the surface 0.29 eV (31%) too low and the 3 recombinations 0.28 eV (22%) too high. In rev-vdW-DF2, 29 differences between them of over 0.2 eV (0.87 on average) were 58% off, and 86% had the right sign. So rev-vdW-DF2 missed our pass mark (0.2 eV and 25%, with differences under 50% off and 85% right in sign). RPBE met it. Trends between faces are barely tested. No measured case had a halogen, a precursor or a large ligand, or was on Mo or a silicide.", "A random 162 steps were searched again on PET-MAD alone, about three times as hard and from another seed. In rev-vdW-DF2 its top was over 0.1 eV lower (about 14% of a typical barrier) in 24, and that much higher in 11. Only 10 of the lower ones were converged saddles that lead to the products, and those were at most 0.5 eV lower.", "As a test of the program alone, VASP made r²SCAN+rVV10 single points on the same structures for 1099 steps of smaller fragments without spin. Its barriers differed from our DFT code's by a mean 0.004 eV (0.6% of their mean size), and by at most 0.03."], "outcome": "The top is a saddle that was converged on DFT's forces, with a negative curvature along its mode. DFT relaxations from its two sides gave the structures before and after it. Those could stop at 0.05 eV/Å, so either may be a shelf and no true minimum.", "top_above_the_reactants_eV": {"rev-vdW-DF2": 0.64, "r²SCAN+rVV10": 0.79, "optB88-vdW": 0.67, "RPBE": 0.38, "range": "0.41 eV, 66% of their mean size (0.15 eV without RPBE)"}, "reaction_energy_eV": {"rev-vdW-DF2": -0.18, "r²SCAN+rVV10": -0.11, "optB88-vdW": -0.14, "RPBE": -0.4, "range": "0.29 eV, 140% of their mean size (0.07 eV without RPBE)", "signs": "agree"}, "rates": {"about": "By transition-state theory, at kT/h over the highest in free energy of the top and the two sides, with no tunnelling, diffusion or count of equivalent paths. Where two fragments meet, a constant is per site, and is to be multiplied by both coverages. The adsorbate's atoms vibrate harmonically on a rigid slab, with imaginary modes and those under 50 cm⁻¹ raised to that, which understates the entropy of what is loosely bound.", "°C": [200, 300, 400], "forward": {"rev-vdW-DF2_zero_point_change_to_the_top_eV": -0.18, "rev-vdW-DF2_prefactor_over_the_top_at_300_°C_per_s": "3.0e+13", "log10_rate_constant_per_s": {"rev-vdW-DF2": [8.5, 9.4, 10.1], "r²SCAN+rVV10": [6.8, 8.1, 8.9], "optB88-vdW": [8.1, 9.1, 9.8], "RPBE": [11.3, 11.7, 12.1], "range": [4.5, 3.6, 3.2], "range_without_RPBE": [1.7, 1.3, 1.2]}}, "backward": {"rev-vdW-DF2_zero_point_change_to_the_top_eV": -0.02, "rev-vdW-DF2_prefactor_over_the_top_at_300_°C_per_s": "7.1e+12", "log10_rate_constant_per_s": {"rev-vdW-DF2": [4.3, 5.8, 6.9], "r²SCAN+rVV10": [3.4, 5.1, 6.3], "optB88-vdW": [4.4, 5.9, 7.0], "RPBE": [4.7, 6.2, 7.2], "range": [1.3, 1.1, 0.9], "range_without_RPBE": [1.0, 0.8, 0.7]}}}, "in_rev-vdW-DF2": {"apart": {"CHCCCHO*": "C to 2 Ir (×3); O to 2 Ir", "CHCCCO*": "C to 2 Ir (×3); C to 1 Ir", "H*": "H to 2 Ir"}, "along_the_path": {"before": {"eV_against_the_top_on_the_structures_mesh": -0.2, "parting_C5–H6_Å": 1.12, "bonded": "C to 2 Ir (×3)"}, "top": {"eV_against_the_top_on_the_structures_mesh": 0.0, "parting_C5–H6_Å": 1.42, "bonded": "C to 2 Ir (×3); H to 1 Ir"}, "after": {"eV_against_the_top_on_the_structures_mesh": -0.36, "parting_C5–H6_Å": 2.27, "bonded": "C to 2 Ir (×4); H to 2 Ir"}}, "at_the_top": {"bonds_to_the_slab_Å": {"C1–Ir(s)": [2.1, 2.11], "C3–Ir(s)": [2.17, 2.22], "C4–Ir(s)": [2.06, 2.14], "H6–Ir(s)": [1.86]}, "own_bonds_Å": {"C1–H2": 1.1, "C1–C3": 1.41, "C3–C4": 1.36, "C4–C5": 1.45, "C5–O7": 1.19}, "bader_charge_e": -0.53, "bader_charges_e": {"C1": -0.16, "H2": 0.11, "C3": -0.24, "C4": -0.16, "C5": 0.99, "H6": -0.05, "O7": -1.02}, "work_function_eV": {"clean": 5.81, "with_it": 5.68}, "d_band_centre_of_the_bonded_atoms_when_clean_eV": -2.02, "largest_move_of_a_slab_atom_Å": 0.15, "wavenumbers_cm-1": "317i 66 169 253 278 305 358 377 388 530 569 646 696 728 853 1036 1093 1164 1589 1767 3035", "structure_Å": "C1 0.00 0.00 1.59; H2 -0.01 -0.54 2.54; C3 0.04 1.41 1.51; C4 -0.04 2.76 1.62; C5 0.49 3.98 2.20; H6 0.03 5.01 1.36; O7 0.90 4.28 3.28; Ir(s) -1.38 -0.45 0.06; Ir(s) 1.36 -0.47 0.05; Ir(s) -1.41 2.37 0.13; Ir(s) 1.40 2.31 0.09; Ir(s) 1.37 5.06 0.06"}}, "run_times": ["a search for a fragment's poses with the learned potential PET-MAD (87 atoms): 1,340 s on 16 vCPUs (Intel Xeon).", "a search for a step's saddles with the learned potential PET-MAD (87 atoms): 1,775 s on 16 vCPUs (Intel Xeon).", "rev-vdW-DF2 search for a saddle and its ends in our DFT code, with the learned potential PET-MAD choosing the steps, 2 runs (87 atoms): 577 to 2,922 s each on 16 vCPUs (AMD EPYC, Intel Xeon).", "rev-vdW-DF2 relaxation of a slab in our DFT code (80 atoms): 58 s on 16 vCPUs (Intel Xeon).", "rev-vdW-DF2 single point on a slab in our DFT code, with a search for lower electronic states, 3 runs (80 to 87 atoms): 29 to 1,602 s each on 16 vCPUs (AMD EPYC, Intel Xeon).", "r²SCAN+rVV10 single point on a slab in our DFT code, with a search for lower electronic states, 2 runs (80 to 87 atoms): 193 to 625 s each on 16 vCPUs (AMD EPYC, Intel Xeon).", "optB88-vdW single point on a slab in our DFT code, with a search for lower electronic states, 2 runs (80 to 87 atoms): 49 to 154 s each on 16 vCPUs (AMD EPYC, Intel Xeon).", "RPBE single point on a slab in our DFT code, with a search for lower electronic states, 2 runs (80 to 87 atoms): 56 to 122 s each on 16 vCPUs (AMD EPYC, Intel Xeon).", "searches for saddles and their ends with a learned potential, and not DFT (87 atoms): 26 s on one shared H100.", "rev-vdW-DF2 force constants of an adsorbate by finite differences in our DFT code, 2 runs (87 atoms): 614 to 951 s each on 16 vCPUs (Intel Xeon)."]}